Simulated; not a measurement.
{"molecule": "VF5", "what": "The cross section and rate for the ionisation of vanadium pentafluoride by electrons, with its polarisability, in the gas", "formula": "F5V", "about": "Each species is calculated as one molecule in vacuum, in its lowest form found. Molecules are chosen to fill series, and some have never been made.", "series": ["The ions of MF5, in the gas", "The ions of VFₙ, in the gas"], "method": {"structure": "The lowest form found of the neutral, a singlet, from starts that the learned potential OrbMol-v2 proposed. It was relaxed in ωB97X-D3(BJ), in PySCF.", "cross_section": "The binary-encounter-Bethe (BEB) model of Kim and Rudd (Phys. Rev. A 50, 3954), a formula with no fitted constant, on the binding and kinetic energies of Hartree–Fock orbitals from PySCF 2.15.1. Those are in def2-TZVP. The level with the largest share (71%) of the orbital that ωB97X-D3(BJ)'s ion lacks is moved to ωB97M-V's vertical ionisation energy, as is any that lies above that, and the others keep Hartree–Fock's energies, which are often too deep. The rates depend strongly on those levels, so they're rougher than the peak. It's the total over all the ions that a collision gives, but leaves out excitation followed by autoionisation. Orbitals of like energies are listed together. Atoms beyond Ne have that basis uncontracted, and SBKJC core potentials, after Huo and Kim (Chem. Phys. Lett. 319, 576). Ionisation from those cores is left out.", "on_G₀W₀'s_levels": "The same sum, on ωB97X-D3(BJ)'s orbitals in that basis, with their binding energies from PySCF's G₀W₀ (density-fitted, by analytic continuation), and with no level moved. Each estimates a band of the photoelectron spectrum, without spin–orbit coupling, though beyond about 20 eV a real band often breaks up into satellites. Levels that DFT puts deeper than 40 eV only keep DFT's energies, and are marked so. A level's make-up is Löwdin's, in the free atoms' orbitals.", "dipole_and_polarisability": "ωB97M-V without its VV10 term, in PySCF, with all electrons in x2c-TZVPPall and diffuse functions. The polarisability is the electronic part alone, from the dipole in small static fields."}, "checks_against_measurements": ["On 1 measured peak cross section of a transition metal's compound, BEB on Hartree–Fock's levels is off by 0.30 Å² (2.0%), but that is too few to judge. BEB on G₀W₀'s levels is off by 9.7%.", "The rates, and the cross sections away from the peak, aren't checked.", "On 23 measured first photoelectron bands of transition metals' compounds (mostly closed shells), G₀W₀ is off by a mean of 0.25 eV (2.6%) and at most 0.7 eV, which passes the limit of 5% that was set beforehand. Their deeper levels aren't checked.", "On 16 measured polarisabilities (of hydrides, halides, three metallocenes and OsO4), ωB97M-V is off by a mean of 0.31 Å³ (3.6%), which passes the limit of 6% that was set beforehand, as do its trends. It had no case like this one, so this counts as unchecked."], "vertical_ionisation_energy_eV": {"ωB97M-V": 14.94, "PBE0-D3(BJ)": 14.63, "r²SCAN-D4": 14.07, "B2GP-PLYP-D3(BJ)": 14.91, "CCSD(T)": 14.93}, "Hartree–Fock_orbitals_[binding_eV,kinetic_eV,electrons]": [[18.0, 91.2, 6, "moved to the ionisation energy"], [18.2, 86.7, 4], [19.3, 86.1, 2], [19.9, 83.2, 6], [20.5, 81.7, 2], [21.3, 77.4, 4], [21.5, 88.7, 6], [43.5, 108.0, 4], [44.6, 108.1, 6], [66.2, 76.5, 6], [99.2, 42.3, 2], [717.3, 1013.4, 10]], "BEB_cross_section_Å²": {"15 eV": 0.00414, "20 eV": 0.477, "30 eV": 2.63, "50 eV": 5.28, "70 eV": 6.55, "100 eV": 7.31, "200 eV": 7.07, "500 eV": 4.87, "1000 eV": 3.15}, "its_peak": {"eV": 128, "Å²": 7.46}, "BEB_rate_coefficient_for_Maxwellian_electrons_m³_per_s": {"kT = 2 eV": {"value": 9.8e-18, "with_the_methods'_highest_and_lowest_ionisation_energies": [9.8e-18, 1.5e-17]}, "kT = 3 eV": {"value": 1.9e-16, "with_the_methods'_highest_and_lowest_ionisation_energies": [1.9e-16, 2.5e-16]}, "kT = 5 eV": {"value": 2.6e-15, "with_the_methods'_highest_and_lowest_ionisation_energies": [2.6e-15, 3e-15]}, "kT = 10 eV": {"value": 2.5e-14, "with_the_methods'_highest_and_lowest_ionisation_energies": [2.5e-14, 2.7e-14]}}, "on_G₀W₀'s_levels": {"G₀W₀_levels_[binding_eV,kinetic_eV,electrons,make-up]": [[15.1, 94.2, 4, "99% F 2p"], [15.4, 90.4, 6, "100% F 2p"], [16.3, 88.3, 2, "100% F 2p"], [16.9, 84.5, 6, "98% F 2p"], [17.5, 84.4, 2, "93% F 2p"], [18.1, 79.4, 4, "75% F 2p, 24% V 3d"], [18.4, 93.2, 6, "71% F 2p, 24% V 3d"], [36.7, 109.8, 4, "92% F 2s"], [37.6, 109.7, 6, "91% F 2s"], [55.6, 74.7, 6, "96% V 3p", "DFT's"], [83.2, 41.3, 2, "97% V 3s", "DFT's"], [675.3, 1012.9, 10, "100% F 1s", "DFT's"]], "BEB_cross_section_Å²": {"20 eV": 1.07, "30 eV": 3.8, "50 eV": 6.82, "70 eV": 8.2, "100 eV": 8.96, "200 eV": 8.45, "500 eV": 5.72, "1000 eV": 3.68}, "its_peak": {"eV": 120, "Å²": 9.06}, "BEB_rate_coefficient_for_Maxwellian_electrons_m³_per_s": {"kT = 2 eV": 1.7e-17, "kT = 3 eV": 3.3e-16, "kT = 5 eV": 4.2e-15, "kT = 10 eV": 3.5e-14}, "agreement": "Its first level, at 15.05 eV, is 1% above ωB97M-V's vertical ionisation energy. Its peak is 21% above that on Hartree–Fock's levels, and its rate at kT = 3 eV is 74% above theirs."}, "in_ωB97M-V": {"dipole_moment_D": 0.01, "mean_polarisability_Å³": 6.05}, "atoms_in_ωB97X-D3(BJ)_Å": "V 0.000 0.000 0.000; F -0.014 -0.960 -1.400; F -0.970 -1.184 0.821; F 1.226 -0.203 1.156; F 0.969 1.183 -0.825; F -1.210 1.164 0.246", "run_times": ["ωB97X-D3(BJ) relaxations of a neutral species, with its vibrations, and its single points in four functionals and with spin–orbit coupling, and its ions at that structure, its Hartree–Fock orbitals and its dipole in small fields, in PySCF (6 atoms): 847 s on 4 vCPUs (AMD EPYC).", "ωB97X-D3(BJ) single points of a neutral and its cation, with the neutral's Hartree–Fock orbitals and G0W0 levels, in PySCF (6 atoms): 82 s on 4 vCPUs (AMD EPYC)."]}